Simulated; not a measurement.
{"material": "amorphous Hf₈₄Al₁₆ oxynitride with 42% N", "family": "amorphous high-κ oxides", "design": {"base": "Hf", "second": "Al", "second_percent": 16, "third": null, "third_percent": 0, "fourth": null, "fourth_percent": 0, "nitrogen": 42}, "nominal_atomic_percent": {"Al": 6.19, "Hf": 32.47, "N": 25.76, "O": 35.58}, "method": "One cell of this glass, which learned potentials quenched from the melt and DFT then relaxed. One cell's values scatter about the glass's. Springs kept the hot anions from pairing. So fast a quench leaves more disorder than a real glass has, and the composition may really crystallise or unmix. VASP then calculated the cells in r²SCAN+rVV10 at one k-point, without spin. A cell counts as relaxed if no force is over 0.15 eV/Å. A learned potential proposes how the ions follow a strain or a field, and directions in which it slides are pinned. That can leave one cell's modulus a fifth too high. The moduli are Voigt's averages, an upper bound. Neighbours are counted within 1.32 times the cation's usual distance to its three nearest anions, and their means are over the cations. The mean bond length averages each kind of bond's median. The formation energy is from the elements' crystals and molecules, whose runs had their own cutoff and k-meshes, with no correction. The electrons' responses are plain r²SCAN's. The spectrum is of independent electrons on a finer mesh, with the empty bands raised by HSE06's shift. Tauc's line is fitted where α is 30,000 to 200,000 per cm, and no gap is given where it ends well below the cells' lowest transitions. The index is at 633 nm, from ε∞ in a finite field, with that spectrum's dispersion.", "check_against_measurements": {"summary": "Against measurements on dense films and bulk glasses of oxides and oxynitrides, this method's mean error, and its root-mean-square error in a change, were: density 1% low and 5% (45 cases); Young's modulus 18% low and 21% (29 cases); index 1% high and 3% (34 cases); dielectric constant κ 3% low and 37% (76 cases); Tauc gap 13% low and 23% (31 cases, and 1 with no value). Over amorphous materials of all sorts, they were 1% high and 2% for 50 bond lengths, and 1% high and 13% for 53 coordination numbers. No formation energy or thermal conductivity was compared.", "properties": {"density": {"bar": "met", "least_change_taken_as_resolved": "12%"}, "Young's modulus": {"bar": "missed, with an error in a change of 21% (23% among films), against a bar of 11% and 64% for predicting no change", "least_change_taken_as_resolved": "26%"}, "refractive index": {"bar": "missed, with an error in a change of 4.1% among films, against a bar of 3.5% and 19% for predicting no change", "least_change_taken_as_resolved": "7%"}, "dielectric constant κ": {"bar": "missed, with an error in a change of 37% (45% among films), against a bar of 15% and 90% for predicting no change", "least_change_taken_as_resolved": "57%"}, "Tauc gap": {"bar": "missed, with an error in a change of 23%, against a bar of 9% and 39% for predicting no change", "least_change_taken_as_resolved": "26%"}, "mean bond length": {"bar": "missed, with an error in a change of 2.7% among films, against a bar of 2% and 22% for predicting no change", "least_change_taken_as_resolved": "4%"}, "mean coordination number": {"bar": "missed, with an error in a change of 13% (15% among films), against a bar of 10% and 69% for predicting no change", "least_change_taken_as_resolved": "17%"}}}, "atoms_in_the_cell": {"Al": 6, "Hf": 33, "N": 26, "O": 36}, "density_g_per_cm3": 9.3, "youngs_modulus_gpa": 159.007, "mean_coordination": 5.872, "mean_bond_length_angstrom": 2.105, "formation_energy_ev_per_atom": -2.762, "bulk_modulus_gpa": 133.009, "shear_modulus_gpa": 61.121, "failures": [], "structure_from_the_learned_potential": {"cubic_cell_side_angstrom": 10.759, "positions_angstrom": {"Al": [[4.203, 6.345, 3.822], [9.375, 0.488, 5.451], [0.941, 6.649, 3.636], [6.166, 6.486, 1.843], [8.103, 3.444, 5.971], [4.955, 9.056, 0.45]], "Hf": [[2.438, 3.743, 1.711], [0.024, 10.094, 8.286], [10.696, 2.085, 0.273], [8.826, 8.034, 6.821], [8.188, 7.984, 10.472], [0.831, 9.312, 0.651], [7.92, 10.756, 1.282], [3.301, 9.001, 8.438], [3.905, 0.549, 6.282], [5.95, 0.333, 9.286], [8.381, 5.075, 8.645], [6.302, 6.258, 5.63], [4.126, 3.422, 4.407], [1.613, 8.65, 5.45], [4.793, 1.549, 1.615], [6.85, 9.061, 4.815], [2.756, 6.903, 1.388], [9.165, 8.379, 2.871], [8.279, 5.618, 3.305], [1.567, 1.41, 3.97], [6.438, 1.392, 4.327], [2.585, 3.821, 9.281], [2.506, 0.838, 9.672], [8.911, 1.861, 8.422], [10.638, 4.652, 6.117], [10.611, 5.71, 0.825], [1.207, 2.075, 7.063], [9.642, 2.715, 3.504], [5.151, 5.871, 9.833], [7.296, 3.418, 0.46], [3.848, 9.189, 3.323], [2.898, 5.75, 6.781], [5.464, 3.122, 7.745]], "N": [[4.156, 4.967, 8.297], [2.684, 7.413, 3.658], [3.177, 2.213, 2.923], [3.833, 2.104, 8.421], [4.769, 7.589, 1.682], [5.269, 2.316, 5.802], [0.98, 7.242, 0.406], [2.18, 0.091, 7.459], [1.562, 9.548, 9.536], [8.094, 7.305, 4.673], [10.189, 0.9, 7.047], [8.26, 1.901, 4.95], [6.757, 9.566, 10.591], [7.763, 9.813, 3.211], [1.543, 4.285, 7.467], [2.779, 7.767, 6.954], [9.026, 4.423, 4.71], [4.321, 5.339, 5.394], [1.017, 2.143, 9.145], [2.581, 10.294, 4.617], [6.224, 1.751, 0.061], [9.507, 9.254, 1.025], [0.419, 2.894, 5.055], [6.958, 1.609, 8.025], [9.278, 3.595, 7.395], [7.872, 7.089, 1.632]], "O": [[2.508, 9.016, 1.679], [9.677, 0.56, 9.811], [6.968, 6.712, 9.322], [0.902, 4.052, 0.126], [8.288, 9.916, 5.968], [2.74, 2.142, 5.564], [6.742, 7.806, 6.78], [8.96, 3.295, 10.038], [0.636, 2.687, 2.3], [5.292, 10.477, 4.769], [4.282, 7.8, 9.834], [1.444, 5.454, 2.314], [9.336, 6.069, 10.077], [4.657, 10.329, 1.846], [6.21, 5.726, 3.507], [6.609, 1.038, 2.393], [3.77, 4.894, 2.821], [9.376, 6.174, 7.196], [9.161, 8.757, 8.704], [1.05, 6.148, 5.35], [9.089, 1.637, 1.53], [6.884, 4.602, 6.665], [10.397, 0.598, 3.976], [6.611, 4.162, 9.31], [8.665, 4.08, 1.988], [3.279, 5.228, 0.127], [10.101, 6.358, 2.775], [0.215, 8.347, 3.919], [3.299, 2.507, 0.244], [6.034, 5.029, 0.813], [4.158, 10.395, 10.153], [1.266, 0.632, 0.691], [5.158, 7.845, 4.485], [4.894, 10.114, 7.654], [10.719, 8.878, 6.604], [5.659, 2.948, 3.208]]}}, "structure_relaxed_by_dft": {"cubic_cell_side_angstrom": 10.768, "positions_angstrom": {"Al": [[4.194, 6.337, 3.833], [9.375, 0.488, 5.449], [0.932, 6.676, 3.608], [6.198, 6.47, 1.829], [8.13, 3.486, 5.976], [4.958, 9.056, 0.449]], "Hf": [[2.404, 3.738, 1.726], [0.012, 10.069, 8.293], [10.695, 2.09, 0.26], [8.833, 8.034, 6.802], [8.213, 7.996, 10.461], [0.833, 9.301, 0.687], [7.857, 0.009, 1.261], [3.301, 8.98, 8.462], [3.907, 0.529, 6.297], [5.92, 0.34, 9.275], [8.402, 5.072, 8.65], [6.289, 6.269, 5.638], [4.069, 3.415, 4.47], [1.6, 8.621, 5.443], [4.828, 1.598, 1.678], [6.832, 9.071, 4.814], [2.762, 6.893, 1.383], [9.167, 8.428, 2.854], [8.283, 5.647, 3.317], [1.553, 1.387, 3.964], [6.445, 1.404, 4.383], [2.617, 3.794, 9.314], [2.503, 0.805, 9.721], [8.918, 1.857, 8.383], [10.676, 4.676, 6.116], [10.547, 5.669, 0.878], [1.202, 2.065, 7.08], [9.658, 2.744, 3.516], [5.185, 5.847, 9.883], [7.38, 3.346, 0.466], [3.854, 9.208, 3.317], [2.93, 5.761, 6.837], [5.485, 3.129, 7.766]], "N": [[4.181, 4.959, 8.331], [2.684, 7.418, 3.623], [3.147, 2.214, 2.945], [3.895, 2.078, 8.488], [4.799, 7.571, 1.644], [5.242, 2.315, 5.836], [0.937, 7.242, 0.484], [2.188, 0.081, 7.512], [1.542, 9.549, 9.566], [8.09, 7.324, 4.672], [10.227, 0.887, 7.031], [8.272, 1.921, 4.992], [6.75, 9.559, 10.577], [7.693, 9.83, 3.184], [1.577, 4.271, 7.445], [2.792, 7.785, 6.943], [9.039, 4.433, 4.699], [4.32, 5.346, 5.414], [1.054, 2.167, 9.166], [2.583, 10.283, 4.626], [6.215, 1.714, 0.065], [9.474, 9.312, 1.01], [0.443, 2.926, 5.014], [6.964, 1.592, 8.021], [9.314, 3.598, 7.388], [7.914, 7.082, 1.608]], "O": [[2.59, 9.032, 1.615], [9.713, 0.564, 9.757], [6.979, 6.711, 9.339], [0.888, 4.054, 0.148], [8.285, 9.93, 5.952], [2.717, 2.09, 5.586], [6.741, 7.814, 6.776], [8.997, 3.295, 9.994], [0.607, 2.653, 2.284], [5.274, 10.503, 4.771], [4.279, 7.769, 9.835], [1.395, 5.439, 2.321], [9.374, 6.076, 10.061], [4.736, 10.372, 1.873], [6.202, 5.743, 3.512], [6.697, 1.205, 2.421], [3.728, 4.896, 2.845], [9.39, 6.177, 7.183], [9.173, 8.748, 8.694], [1.035, 6.227, 5.352], [8.993, 1.714, 1.404], [6.904, 4.622, 6.684], [10.365, 0.615, 3.951], [6.642, 4.146, 9.339], [8.809, 4.166, 1.932], [3.286, 5.204, 0.138], [10.089, 6.408, 2.82], [0.233, 8.408, 3.849], [3.303, 2.499, 0.281], [6.105, 4.978, 0.842], [4.147, 10.363, 10.158], [1.256, 0.63, 0.702], [5.147, 7.855, 4.473], [4.88, 10.095, 7.659], [10.712, 8.884, 6.575], [5.59, 2.954, 3.282]]}}, "run_times": ["melt and quench on the learned potential PET-MAD-S 1.6 (with VASP's single points, to correct its pressure), 6 runs (98 to 101 atoms): 7,174 to 9,548 s each on 4 vCPUs (AMD EPYC).", "r²SCAN+rVV10 relaxation in VASP, 6 runs (98 to 101 atoms): 460 to 732 s each on 16 vCPUs (AMD EPYC, Intel Xeon).", "r²SCAN response to a field in VASP, 4 runs (98 to 101 atoms): 688 to 2,565 s each on 16 vCPUs (AMD EPYC, Intel Xeon).", "r²SCAN+rVV10 force constants in VASP, 4 runs (98 to 101 atoms): 487 to 987 s each on 16 vCPUs (AMD EPYC, Intel Xeon).", "r²SCAN+rVV10 elastic constants in VASP, 6 runs (98 to 101 atoms): 671 to 1,650 s each on 16 vCPUs (AMD EPYC, Intel Xeon).", "HSE06 levels in VASP, 4 runs (98 to 101 atoms): 124 to 354 s each on 16 vCPUs (AMD EPYC, Intel Xeon).", "r²SCAN optical spectrum in VASP, 4 runs (98 to 101 atoms): 292 to 603 s each on 16 vCPUs (AMD EPYC, Intel Xeon)."]}